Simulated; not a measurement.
{"formula": "IO3", "space_group": "P-1", "property": "dielectric response", "method": {"name": "r²SCAN perturbation theory for the field, and r²SCAN+rVV10 finite displacements for the vibrations, at 0 K", "program": "dft", "known_error": "In our tests against measurements, in r²SCAN, electronic permittivities of main-group and closed-shell compounds were typically 4% too high (65 crystals), and static ones from 20 to 40 were 16% off (20, mostly measured at room temperature)."}, "notes": ["The indices and the reflectance, at normal incidence, hold well below the gap and above the vibrations, and the polarisability is by Clausius and Mossotti's relation. A single permittivity is a mean over directions, and the single index and the reflectance follow from the mean electronic permittivity. The principal indices are listed lowest first, and the birefringence is their spread.", "Tensors have x along a and y in the plane of a and b, and a Born tensor is that of the atom at its site's listed position, with a row for each direction of the field. An element's sites are numbered in the structure's order.", "The listed frequencies are harmonic, at Γ and transverse, with each degenerate set given once. Stability away from Γ wasn't calculated.", "The values leave out spin–orbit coupling.", "The remaining notes are on the crystal's structure and ground state.", "The gap in r²SCAN+rVV10 is typically 20 to 30% too narrow, by our tests."], "values": {"static_permittivity": 20.6, "electronic_permittivity": 4.78, "ionic_permittivity": 15.9, "refractive_index": 2.19, "principal_refractive_indices": [1.772, 2.31, 2.419], "birefringence": 0.647, "reflectance_below_the_gap": 0.139, "electronic_polarisability_Å3_per_formula_unit": 7.13, "static_permittivity_tensor": [[5.91, -5.05, -4.47], [-5.05, 26.7, -0.5], [-4.47, -0.5, 29.3]], "electronic_permittivity_tensor": [[3.34, -0.56, -0.43], [-0.56, 5.41, 0.16], [-0.43, 0.16, 5.58]], "born_charges_e": [{"site": "I1", "mean": 5.7, "tensor": [[3.64, -0.58, -0.57], [-0.72, 6.87, -0.38], [-0.4, -0.21, 6.58]]}, {"site": "I2", "mean": 5.5, "tensor": [[2.66, -1.19, -0.69], [-1.07, 6.81, 0.18], [-0.81, 0.08, 7.04]]}, {"site": "O1", "mean": -1.11, "tensor": [[-1.04, 0.14, 0.03], [0.34, -1.08, 0.02], [-0.13, -0.03, -1.2]]}, {"site": "O2", "mean": -2.03, "tensor": [[-0.67, 0.57, -0.02], [-0.26, -4.28, 0.77], [0.11, 0.28, -1.14]]}, {"site": "O3", "mean": -2.14, "tensor": [[-1.03, -0.33, 0.4], [-0.33, -1.7, 0.68], [0.93, 1.39, -3.71]]}, {"site": "O4", "mean": -1.57, "tensor": [[-1.0, 0.29, 0.28], [0.3, -1.78, -0.54], [0.3, -0.54, -1.94]]}, {"site": "O5", "mean": -2.12, "tensor": [[-1.63, 1.06, 0.2], [1.9, -3.53, -0.48], [0.47, -0.5, -1.22]]}, {"site": "O6", "mean": -2.22, "tensor": [[-0.92, 0.03, 0.37], [-0.15, -1.33, -0.25], [-0.47, -0.47, -4.43]]}], "infrared_active_frequencies_cm-1": [148, 154, 186, 198, 208, 235, 260, 289, 307, 338, 371, 409, 435, 489, 503, 567, 590, 600, 708, 741, 908], "permittivity_that_each_adds": [0.88, 2.76, 2.72, 3.37, 2.19, 0.39, 0.36, 0.41, 0.34, 0.14, 0.24, 0.3, 0.16, 0.02, 0.06, 0.67, 0.59, 0.11, 0.07, 0.05, 0.03], "other_optical_frequencies_cm-1": [82, 105, 117, 143, 189, 202, 211, 224, 236, 269, 281, 311, 358, 376, 401, 473, 477, 528, 537, 550, 658, 687, 761, 907], "highest_polar_longitudinal_frequency_cm-1": 921}, "structure": {"cell": {"a": 4.98, "b": 6.718, "c": 6.768, "alpha": 97.29, "beta": 96.67, "gamma": 104.88}, "sites": [["I", "2i", 0.0033, 0.1704, 0.1711], ["I", "2i", 0.2065, 0.3431, 0.7214], ["O", "2i", 0.1529, 0.6947, 0.3541], ["O", "2i", 0.2049, 0.0445, 0.6996], ["O", "2i", 0.2123, 0.366, 0.0195], ["O", "2i", 0.2238, 0.9817, 0.0853], ["O", "2i", 0.2569, 0.6869, 0.7997], ["O", "2i", 0.2658, 0.2901, 0.3931]], "relaxed_in": "r²SCAN+rVV10", "starting_structure": "a calculated one from the Materials Project"}, "ground_state": {"method": "r²SCAN+rVV10", "program": "dft", "energy_above_hull_meV_per_atom": 113, "magnetic_order": "none"}, "notes_on_the_results": {"notes": ["Light that passes straight through the layers has indices of 2.310 and 2.419, which differ by 0.109.", "For a field straight across the layers the static permittivity is 4.01. Of the 15.9 that the ions add to the mean permittivity, 3.37 comes from the vibration at 198 cm⁻¹ (kinetic energy 82% O and 18% I), 2.76 from that at 154 cm⁻¹ (70% I and 30% O) and 2.72 from that at 186 cm⁻¹ (58% O and 42% I). The lowest vibration that adds 0.1 or more is at 148 cm⁻¹ (78% I and 22% O), and adds 0.88. The polar vibrations' mean frequency, weighted by what each adds and taken over inverse squares, is 198 cm⁻¹.", "The lowest optical vibration's kinetic energy is 94% I, and the highest one's 89% O and 11% I.", "The structure's symmetry forbids piezoelectricity."]}, "run_times": {"this_property": ["r²SCAN+rVV10 finite-difference Γ-point phonons with their ground state (16 atoms, 72 k-points): 6.3 min on 16 vCPUs (Intel Xeon).", "r²SCAN DFPT permittivity and Born charges with their ground state (16 atoms, 72 k-points, further k-points of its own for the field's response): 19 s on 16 vCPUs (AMD EPYC).", "Together these used 1.8 vCPU-hours."]}}